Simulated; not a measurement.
{"series": "Core levels after a step on several surfaces: first ZnEt₂ binds at X–H and loses Et as C₂H₆; and in this step H₂O replaces the grafted group's Et with OH, releasing C₂H₆", "what_changes": "the surface", "about": "These values are gathered from the members' own records, and the series may have further members that aren't given here. A pair of members is compared in the methods that have both. The methods disagree on it if two put it in opposite orders, each by more than any stated margin, and it's otherwise too close to tell if one is within that margin. Signs are counted likewise. A percentage is null where the mean size is within the margin. Agreement between methods doesn't show that they're right.", "quantities": [{"quantity": "Zn 2p3/2 binding energy from the clean face's vacuum level, in eV", "methods_and_checks": ["Plane-wave PAW DFT in VASP 6.6.1, as the difference of total energies with and without a core hole, corrected on a surface for the hole's periodic images. Each functional takes the same structure, which r²SCAN+rVV10 in our DFT code relaxed, mostly from a learned potential's proposal. Each element's binding energies are tied to one measured line, so the functionals' agreement on their size shows little, and it's their changes between members that test them. The runs have a frozen core, and on our test molecules r²SCAN's 2p shifts of Al, Si, P and S were on average 6 to 7% larger than all-electron PySCF's, by up to 0.6 eV, and some metals' were off by as large a share or more. A small shift whose initial- and final-state parts nearly cancel can be off by a larger one. A member with unlike atoms of an element gives the sort that its note names. Unless the quantity names an element, that atom can be of another element from one member to the next, as the one that binds comes first. Outside metals each face has its own zero, its vacuum level, so a change of binding energy between faces includes that of their potentials, and spectra wouldn't show it as it stands. Members can differ in their site and coverage, and their own records have the known errors."], "members": [{"member": "amorphous InGaZnO₄ with 6.9 OH per nm²", "note": "2p3/2 of Zn in HOZn, bonded to O, and to 3 O of the surface; its sort is unchecked against measurements", "r²SCAN": 1026.83, "HSE06": 1026.98, "PBEsol": 1026.7}, {"member": "hydroxylated bixbyite In₂O₃(111), with 3.4 bridging OH per nm²", "note": "2p3/2 of Zn in HOZn, bonded to O, and to 2 O of the surface; its sort is unchecked against measurements", "r²SCAN": 1026.71, "HSE06": 1026.84, "PBEsol": 1026.65}, {"member": "hydroxylated monoclinic HfO₂(-111), with 2.3 terminal OH and 2.3 bridging OH per nm²", "note": "2p3/2 of Zn in HOZn, bonded to O, and to 2 O of the surface; its sort is unchecked against measurements", "r²SCAN": 1027.51, "HSE06": 1027.65, "PBEsol": 1027.4}, {"member": "hydroxylated rutile SnO₂(110), with 4.7 terminal OH and 4.7 bridging OH per nm²", "note": "2p3/2 of Zn in HOZn, bonded to O, and to 2 O of the surface; its own record has a doubt; its sort is unchecked against measurements", "r²SCAN": 1027.47, "HSE06": 1027.62, "PBEsol": 1027.32}, {"member": "hydroxylated wurtzite ZnO(0001), with 5.6 bridging OH per nm²", "note": "2p3/2 of Zn in HOZn, bonded to O, and to 2 O of the surface; its own record has a doubt; its sort is unchecked against measurements", "r²SCAN": 1025.05, "HSE06": 1025.18, "PBEsol": 1024.98}, {"member": "hydroxylated β-Ga₂O₃(010), with 5.8 terminal OH and 5.8 bridging OH per nm²", "note": "2p3/2 of Zn in HOZn, bonded to O, and to 3 O of the surface; its sort is unchecked against measurements", "r²SCAN": 1027.21, "HSE06": 1027.38, "PBEsol": 1027.06}], "agreement": {"margin": 0.1, "all methods": {"on_each_member's_sign": {"agree": 6, "disagree": 0}, "on_each_pair's_order": {"agree": 13, "disagree": 0, "too_close_to_tell": 2}}, "HSE06 against r²SCAN": {"on_each_member's_sign": {"agree": 6, "disagree": 0}, "on_each_pair's_order": {"agree": 14, "disagree": 0, "too_close_to_tell": 1}, "mean_difference": 0.145, "mean_absolute_difference_as_percent_of_the_mean_size": 0.0, "mean_absolute_difference_in_changes_between_members_as_percent_of_their_mean_size": 1.8}, "PBEsol against r²SCAN": {"on_each_member's_sign": {"agree": 6, "disagree": 0}, "on_each_pair's_order": {"agree": 13, "disagree": 0, "too_close_to_tell": 2}, "mean_difference": -0.112, "mean_absolute_difference_as_percent_of_the_mean_size": 0.0, "mean_absolute_difference_in_changes_between_members_as_percent_of_their_mean_size": 4.7}}}, {"quantity": "O 1s binding energy from the clean face's vacuum level, in eV", "methods_and_checks": ["Plane-wave PAW DFT in VASP 6.6.1, as the difference of total energies with and without a core hole, corrected on a surface for the hole's periodic images. Each functional takes the same structure, which r²SCAN+rVV10 in our DFT code relaxed, mostly from a learned potential's proposal. Each element's binding energies are tied to one measured line, so the functionals' agreement on their size shows little, and it's their changes between members that test them. The runs have a frozen core, and on our test molecules r²SCAN's 2p shifts of Al, Si, P and S were on average 6 to 7% larger than all-electron PySCF's, by up to 0.6 eV, and some metals' were off by as large a share or more. A small shift whose initial- and final-state parts nearly cancel can be off by a larger one. A member with unlike atoms of an element gives the sort that its note names. Unless the quantity names an element, that atom can be of another element from one member to the next, as the one that binds comes first. Outside metals each face has its own zero, its vacuum level, so a change of binding energy between faces includes that of their potentials, and spectra wouldn't show it as it stands. Members can differ in their site and coverage, and their own records have the known errors."], "members": [{"member": "amorphous InGaZnO₄ with 6.9 OH per nm²", "note": "1s of O in HOZn, bonded to H and Zn, and to Zn of the surface; its sort is unchecked against measurements", "r²SCAN": 536.72, "HSE06": 536.7, "PBEsol": 536.73}, {"member": "hydroxylated bixbyite In₂O₃(111), with 3.4 bridging OH per nm²", "note": "1s of O in HOZn, bonded to H and Zn; its sort is unchecked against measurements", "r²SCAN": 536.17, "HSE06": 536.12, "PBEsol": 536.26}, {"member": "hydroxylated monoclinic HfO₂(-111), with 2.3 terminal OH and 2.3 bridging OH per nm²", "note": "1s of O in HOZn, bonded to H and Zn, and to Hf of the surface; its sort is unchecked against measurements", "r²SCAN": 536.82, "HSE06": 536.81, "PBEsol": 536.86}, {"member": "hydroxylated rutile SnO₂(110), with 4.7 terminal OH and 4.7 bridging OH per nm²", "note": "1s of O in HOZn, bonded to H and Zn; its own record has a doubt; its sort is unchecked against measurements", "r²SCAN": 536.28, "HSE06": 536.23, "PBEsol": 536.34}, {"member": "hydroxylated wurtzite ZnO(0001), with 5.6 bridging OH per nm²", "note": "1s of O in HOZn, bonded to H and Zn, and to Zn of the surface; its own record has a doubt; its sort is unchecked against measurements", "r²SCAN": 534.58, "HSE06": 534.51, "PBEsol": 534.66}, {"member": "hydroxylated β-Ga₂O₃(010), with 5.8 terminal OH and 5.8 bridging OH per nm²", "note": "1s of O in HOZn, bonded to H and Zn, and to Ga of the surface; its sort is unchecked against measurements", "r²SCAN": 537.35, "HSE06": 537.33, "PBEsol": 537.31}], "agreement": {"margin": 0.1, "all methods": {"on_each_member's_sign": {"agree": 6, "disagree": 0}, "on_each_pair's_order": {"agree": 13, "disagree": 0, "too_close_to_tell": 2}}, "HSE06 against r²SCAN": {"on_each_member's_sign": {"agree": 6, "disagree": 0}, "on_each_pair's_order": {"agree": 14, "disagree": 0, "too_close_to_tell": 1}, "mean_difference": -0.0367, "mean_absolute_difference_as_percent_of_the_mean_size": 0.0, "mean_absolute_difference_in_changes_between_members_as_percent_of_their_mean_size": 2.6}, "PBEsol against r²SCAN": {"on_each_member's_sign": {"agree": 6, "disagree": 0}, "on_each_pair's_order": {"agree": 13, "disagree": 0, "too_close_to_tell": 2}, "mean_difference": 0.04, "mean_absolute_difference_as_percent_of_the_mean_size": 0.0, "mean_absolute_difference_in_changes_between_members_as_percent_of_their_mean_size": 5.4}}}, {"quantity": "shift from the substrate's own line, of a surface atom that the species has changed, in eV", "methods_and_checks": ["Plane-wave PAW DFT in VASP 6.6.1, as the difference of total energies with and without a core hole, corrected on a surface for the hole's periodic images. Each functional takes the same structure, which r²SCAN+rVV10 in our DFT code relaxed, mostly from a learned potential's proposal. Each element's binding energies are tied to one measured line, so the functionals' agreement on their size shows little, and it's their changes between members that test them. The runs have a frozen core, and on our test molecules r²SCAN's 2p shifts of Al, Si, P and S were on average 6 to 7% larger than all-electron PySCF's, by up to 0.6 eV, and some metals' were off by as large a share or more. A small shift whose initial- and final-state parts nearly cancel can be off by a larger one. A member with unlike atoms of an element gives the sort that its note names. Unless the quantity names an element, that atom can be of another element from one member to the next, as the one that binds comes first. Outside metals each face has its own zero, its vacuum level, so a change of binding energy between faces includes that of their potentials, and spectra wouldn't show it as it stands. Members can differ in their site and coverage, and their own records have the known errors."], "members": [{"member": "amorphous InGaZnO₄ with 6.9 OH per nm²", "note": "2p3/2 of surface Zn bonded to 3 O, and to O of the species; its sort is unchecked against measurements", "r²SCAN": 0.36, "HSE06": 0.38, "PBEsol": 0.36}, {"member": "hydroxylated bixbyite In₂O₃(111), with 3.4 bridging OH per nm²", "note": "1s of surface O bonded to H and In, and to Zn of the species; its sort is unchecked against measurements", "r²SCAN": 2.34, "HSE06": 2.37, "PBEsol": 2.17}, {"member": "hydroxylated monoclinic HfO₂(-111), with 2.3 terminal OH and 2.3 bridging OH per nm²", "note": "1s of surface O bonded to H and Hf, and to Zn of the species; its sort is unchecked against measurements", "r²SCAN": 2.22, "HSE06": 2.23, "PBEsol": 2.08}, {"member": "hydroxylated rutile SnO₂(110), with 4.7 terminal OH and 4.7 bridging OH per nm²", "note": "1s of surface O bonded to 2 Sn, and to Zn of the species; its own record has a doubt; its sort is unchecked against measurements", "r²SCAN": 0.14, "HSE06": 0.13, "PBEsol": 0.2}, {"member": "hydroxylated wurtzite ZnO(0001), with 5.6 bridging OH per nm²", "note": "1s of surface O bonded to 2 Zn, and to Zn of the species; its own record has a doubt; its sort is unchecked against measurements. Its polar slab has a field that, by a PBEsol test of one ending, lowers the top's lines against the substrate's own by roughly 0.2 eV, which can be most of a shift.", "r²SCAN": -0.75, "HSE06": -0.69, "PBEsol": -0.73}, {"member": "hydroxylated β-Ga₂O₃(010), with 5.8 terminal OH and 5.8 bridging OH per nm²", "note": "1s of surface O bonded to 2 Ga, and to Zn of the species; its sort is unchecked against measurements", "r²SCAN": -0.47, "HSE06": -0.5, "PBEsol": -0.4}], "agreement": {"margin": 0.1, "all methods": {"on_each_member's_sign": {"agree": 6, "disagree": 0}, "on_each_pair's_order": {"agree": 14, "disagree": 0, "too_close_to_tell": 1}}, "HSE06 against r²SCAN": {"on_each_member's_sign": {"agree": 6, "disagree": 0}, "on_each_pair's_order": {"agree": 15, "disagree": 0}, "mean_difference": 0.0133, "mean_absolute_difference_as_percent_of_the_mean_size": 2.5, "mean_absolute_difference_in_changes_between_members_as_percent_of_their_mean_size": 2.4}, "PBEsol against r²SCAN": {"on_each_member's_sign": {"agree": 6, "disagree": 0}, "on_each_pair's_order": {"agree": 14, "disagree": 0, "too_close_to_tell": 1}, "mean_difference": -0.0267, "mean_absolute_difference_as_percent_of_the_mean_size": 7.3, "mean_absolute_difference_in_changes_between_members_as_percent_of_their_mean_size": 7.7}}}]}